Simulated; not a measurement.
{"formula": "K2Co3S4", "space_group": "Fmmm", "property": "refractive index and optical absorption", "method": {"name": "r²SCAN by independent particles, moved to HSE06's gap, without excitons, local fields, phonons or spin–orbit coupling", "program": "dft", "known_error": "We have no test on magnets, and in our tests on 54 other crystals with direct gaps over 1.2 eV, it missed the refractive index measured below the gap by 3% on average."}, "notes": ["In a magnet one shift for all transitions is crude, and those within an ion's own shell, which colour many such crystals, are missing.", "HSE06 can open a false gap in a magnetic chalcogenide, pnictide or intermetallic compound of V, Cr, Fe, Co or Ni that is really a metal, or make a real gap far too wide: in one of our tests three times the measured one.", "The onsets share the error of HSE06's gap. In our tests on 44 magnetic insulators of 3d metals, HSE06 missed the measured gap, mostly an edge of absorption, by 0.7 eV on average, and was usually too wide.", "Coordinates of k are in the reciprocal axes of the conventional cell.", "The remaining notes are on the crystal's structure and ground state.", "r²SCAN can choose the wrong magnetic order, or give one to a crystal that really has none."], "caution": "Some of these results are doubtful; see the notes after them.", "structure": {"cell": {"a": 5.678, "b": 9.705, "c": 13.4}, "sites": [["K", "8i", 0, 0, 0.3411], ["Co", "4a", 0, 0, 0], ["Co", "8e", 0.25, 0.25, 0], ["S", "16m", 0, 0.1668, 0.11]], "relaxed_in": "r²SCAN", "starting_structure": "a calculated one from the Alexandria database"}, "values": {"refractive_index_at_long_wavelengths": 2.51, "electronic_permittivity": 6.28, "refractive_index_at_589_nm": 2.79, "refractive_index_at_589_nm_by_polarisation": {"along a": 2.96, "along b": 2.94, "along c": 2.43}, "birefringence_at_long_wavelengths": 0.336, "birefringence_at_589_nm": 0.528, "abbe_number": null, "onset_of_direct_absorption_at_1_per_μm_eV": 2.91, "onset_above_band_gap_eV": 0.5, "onset_of_direct_absorption_at_10_per_μm_eV": 2.99, "direct_absorption_at_589_nm_per_μm": 0, "efficiency_of_an_ideal_solar_cell_0.5_μm_thick_by_direct_absorption_percent": 5.0}, "ground_state": {"method": "r²SCAN", "program": "dft", "energy_above_hull_meV_per_atom": 28, "magnetic_order": "ferromagnetic", "kind_of_order_is_decided_in_this_method": false}, "notes_on_the_results": {"notes": ["Every transition is moved up by 1.35 eV, which makes the least direct gap 2.79 eV, as in HSE06. The band gap in HSE06 is 2.41 eV, and without phonons nothing is absorbed between the two.", "The transition across r²SCAN's least direct gap, at the zone-boundary point k = (0.5, 0.5, 0.5), is forbidden or nearly so: its Kane energy 2|p|²/m is under 0.01 eV. The first transition at that point whose mean Kane energy is 1 eV or more lies 0.77 eV higher.", "Some polarisation reaches 1 per μm at 2.84 eV, and at 2.93 eV all of them do, a spread of 0.09 eV. By axis, it is first reached at 2.90 eV along a, 2.84 eV along b and 2.93 eV along c. In between, the strongest absorption falls back to 0.80 per μm, at 2.88 eV.", "Up to 10 eV, the mean ε₂, smoothed by 0.1 eV, has 5 peaks, of which the lowest in energy and the most prominent are 13 at 3.7 eV, 6.4 at 5.3 eV, 6.6 at 6.2 eV and 4.3 at 8.3 eV.", "The mean index rises by 0.3327 from 656 to 486 nm, for an Abbe number of 5.4, which doesn't count, since with phonons the crystal would absorb some of that light across its indirect gap.", "Sunlight (AM1.5G) offers 7.3 mA/cm² above the band gap of 2.41 eV, of which a film 500 nm thick on a mirror, with no reflection at its front, absorbs 2.6 by direct transitions. With only the radiative loss of a perfect absorber with that gap, a film's efficiency would be 5.0%. With so indirect a gap a real film also absorbs with a phonon's help, as silicon does, and could be far more efficient.", "The remaining notes are on the crystal's structure and ground state.", "The crystal lies 28 meV per atom above another structure of this formula, one built by analogy with a form of K₂Mn₃S₄, in space group P2/c.", "The magnetic order is undecided, since the lowest states are too close to rank with confidence.", "The gap depends on the order: in r²SCAN and on the same k-points, another state, with opposed spins and no net moment, has a gap that is 0.14 eV wider.", "Without a U, the gap in r²SCAN of a compound with moments on an open d shell can be several times too narrow."]}, "run_times": {"this_property": ["HSE06 single point with band energies (9 atoms, 45 k-points, bands at 9 k-points, spin-polarised): 27 s on 16 vCPUs (Intel Xeon).", "r²SCAN single point with independent-particle optics (9 atoms, 240 k-points, 120-point k-mesh for the optics, 99 bands, k·p interpolation between the k-points, spin-polarised): 2.4 min on 4 vCPUs (Intel Xeon).", "r²SCAN single point with independent-particle optics (9 atoms, 240 k-points, 1 k-point for the optics, 29 empty bands, spin-polarised): 66 s on 4 vCPUs (Intel Xeon).", "Together these used 21 vCPU-minutes."]}}